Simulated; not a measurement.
{"formula": "CaMn(BO3)2", "space_group": "R-3", "property": "relaxed structure and formation energy", "method": {"name": "r²SCAN+U (U = 1.7 eV on Mn)", "program": "dft", "known_error": "On oxides and halides with a U in our tests, it missed measured formation enthalpies by 0.03 eV per atom and volumes by 1% on average. Its competing phases and elements may have used one too. Put on one zero, their energies agreed within 0.13 meV per atom in nine of ten, but about one magnetic run in fifty ended in another state."}, "notes": ["A learned potential took the relaxation's first steps, and DFT finished it. No distortion of lower symmetry was looked for, except any that an order of spins or orbitals brings, so the crystal may be unstable against one.", "The hull is built from a list of measured and predicted phases of these elements, in the same method. Most of those were relaxed by a learned potential and then loosely by DFT, which in a few left the potential's cell as it was.", "The energies of the metals with a U, and of O₂, F₂ and Cl₂, each have a shift that is fitted to measured formation enthalpies.", "The formation energy is relative to fcc Ca, Mn's fitted energy, α-rhombohedral B and O₂'s fitted energy.", "Our list of phases has no other structure of this formula, so none was compared.", "Its gap is called direct or indirect in the zone of the magnetic cell, which is twice as large as the crystal's primitive cell and folds its bands.", "In our tests on oxides, the gap in r²SCAN with a U missed measured ones by 0.5 eV on average, and was about as often too wide as too narrow.", "r²SCAN+U can choose the wrong magnetic order, or give one to a crystal that really has none."], "values": {"formation_energy_eV_per_atom": -2.655, "energy_above_hull_meV_per_atom": 11, "band_gap_eV": 2.6, "gap_is_direct": false, "least_direct_gap_eV": 2.66, "density_g_per_cm3": 3.51, "volume_Å3_per_atom": 10.05, "magnetic_order": "antiferromagnetic", "kind_of_order_is_decided_in_this_method": true, "net_moment_μB_per_formula_unit": 0.0, "dimensions_of_bonding": 3, "is_polar": false, "nearest_neighbours_Å": {"B–O": 1.37, "Mn–O": 1.9, "Ca–O": 2.37}, "neighbours": {"Ca": "6 O at 2.37 Å [CaO₆ octahedron, angles 84 to 96°]", "Mn": "6 O at 1.90 Å [MnO₆ octahedron]", "B": "3 O at 1.37 Å", "O": "1 B at 1.37 Å, 1 Mn at 1.90 Å (B–O–Mn 125°) and 1 Ca at 2.37 Å"}, "shortest_distances_of_other_pairs_Å": {"Ca–Mn": 3.77}, "lowest_mixture_of_other_formulas": [{"formula": "Ca2B6O11", "space_group": "P2_1/c", "share_of_atoms": 0.633, "formation_energy_eV_per_atom": -2.943, "structure_is_from": "the Materials Project"}, {"formula": "Ca2Mn3O8", "space_group": "C2/m", "share_of_atoms": 0.217, "formation_energy_eV_per_atom": -2.432, "structure_is_from": "the Materials Project"}, {"formula": "MnO2", "space_group": "P4_2/mnm", "share_of_atoms": 0.15, "formation_energy_eV_per_atom": -1.836, "structure_is_from": "the Materials Project"}], "energy_above_that_mixture_meV_per_atom": 11}, "structure": {"cell": {"a": 4.718, "c": 15.636}, "sites": [["Ca", "3a", 0, 0, 0], ["Mn", "3b", 0, 0, 0.5], ["B", "6c", 0, 0, 0.2333], ["O", "18f", 0.0226, 0.4005, 0.9044]], "relaxed_in": "r²SCAN+U (U = 1.7 eV on Mn)", "before_relaxation": {"source": "a calculated one from the Open Quantum Materials Database", "space_group": "R-3", "cell": {"a": 4.733, "c": 15.502}, "sites": [["Ca", "3a", 0, 0, 0], ["Mn", "3b", 0, 0, 0.5], ["B", "6c", 0, 0, 0.234], ["O", "18f", 0.0241, 0.3983, 0.9056]]}}, "notes_on_the_results": {"notes": ["Through its 6 O, Ca shares corners with 6 Mn and 6 B. Through its 6 O, Mn shares corners with 6 Ca and 6 B. Through its 3 O, B shares corners with 3 Ca and 3 Mn.", "Occupations of the d shells' natural orbitals, out of 1 for each spin, with U = 1.7 eV on Mn: Mn, majority 0.99 × 3, 0.48 × 2 and minority 0.31 × 2, 0.11 × 3."]}, "run_times": {"relaxation_and_ground_state": ["The learned potential PET-OMat, first guess at the structure, which DFT may not use (10 atoms): 10 s on 4 vCPUs (AMD EPYC).", "r²SCAN+U single point, 8 runs (spin-polarised): from 6 s (10 atoms, 98 k-points, light settings) to 19 s (10 atoms, 108 k-points, light settings) on 4 vCPUs, summing to 91 s.", "r²SCAN+U single point, 7 runs (spin-polarised): from 9 s (20 atoms, 54 k-points, light settings) to 19 s (40 atoms, 64 k-points, light settings) on 16 vCPUs (AMD EPYC), summing to 79 s.", "r²SCAN+U relaxation (10 atoms, 100 k-points, spin-polarised, 6 steps): 12 s on 16 vCPUs (AMD EPYC).", "r²SCAN+U single point (10 atoms, 81 k-points, light settings): 3 s on 4 vCPUs (AMD EPYC).", "r²SCAN+U single point with band energies, 3 runs (20 atoms, 256 k-points, spin-polarised): from 10 s (bands at 15 k-points) to 14 s (bands at 69 k-points) on 16 vCPUs (AMD EPYC), summing to 35 s.", "Together these used 41 vCPU-minutes."]}}